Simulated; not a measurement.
{"formula": "Fe2ZrO5", "space_group": "Cmcm", "property": "relaxed structure and formation energy", "method": {"name": "r²SCAN+U (U = 2.5 eV on Fe)", "program": "dft", "known_error": "On oxides and halides with a U in our tests, it missed measured formation enthalpies by 0.03 eV per atom and volumes by 1% on average. Its competing phases and elements may have used any of our builds. Put on one zero, their energies agreed within 0.13 meV per atom in nine of ten, but about one magnetic run in fifty ended in another state."}, "notes": ["A learned potential took the relaxation's first steps, and DFT finished it. No distortion of lower symmetry was looked for, except any that an order of spins or orbitals brings, so the crystal may be unstable against one.", "The hull is built from a list of measured and predicted phases of these elements, in the same method. Most of those were relaxed by a learned potential and then loosely by DFT, which in a few left the potential's cell as it was.", "The energies of the metals with a U, and of O₂, F₂ and Cl₂, each have a shift that is fitted to measured formation enthalpies.", "A label such as O1 counts that element's sites, in the structure's order.", "The formation energy is relative to Fe's fitted energy, ω-Zr (not its usual form) and O₂'s fitted energy.", "Its gap is called direct or indirect in the zone of the magnetic cell, which is twice as large as the crystal's primitive cell and folds its bands.", "In our tests on oxides, the gap in r²SCAN with a U missed measured ones by 0.5 eV on average, and was about as often too wide as too narrow.", "r²SCAN+U can choose the wrong magnetic order, or give one to a crystal that really has none."], "caution": "Some of these results are doubtful; see the notes after them.", "structure": {"cell": {"a": 3.797, "b": 10.041, "c": 10.428}, "sites": [["Fe", "8f", 0, 0.1363, 0.0547], ["Zr", "4c", 0, 0.8099, 0.25], ["O", "4c", 0, 0.2308, 0.25], ["O", "8f", 0, 0.045, 0.6159], ["O", "8f", 0, 0.3076, 0.5697]], "relaxed_in": "r²SCAN+U (U = 2.5 eV on Fe)", "before_relaxation": {"source": "a calculated one from the Open Quantum Materials Database", "space_group": "Cmcm", "cell": {"a": 3.83, "b": 9.976, "c": 10.364}, "sites": [["Fe", "8f", 0, 0.1361, 0.0532], ["Zr", "4c", 0, 0.8055, 0.25], ["O", "4c", 0, 0.2274, 0.25], ["O", "8f", 0, 0.0444, 0.6167], ["O", "8f", 0, 0.3095, 0.568]]}}, "values": {"formation_energy_eV_per_atom": -2.432, "energy_above_hull_meV_per_atom": 72, "band_gap_eV": 2.65, "gap_is_direct": false, "least_direct_gap_eV": 2.67, "density_g_per_cm3": 4.73, "volume_Å3_per_atom": 12.42, "magnetic_order": "antiferromagnetic", "kind_of_order_is_decided_in_this_method": true, "net_moment_μB_per_formula_unit": 0.0, "dimensions_of_bonding": 3, "is_polar": false, "nearest_neighbours_Å": {"Fe–O": 1.93, "Zr–O": 2.02}, "neighbours": {"Fe": "6 O at 1.93 to 2.25 Å", "Zr": "6 O (2 at 2.02, 2 at 2.06 and 2 at 2.22 Å)", "O1": "2 Zr at 2.06 Å and 2 Fe at 2.25 Å", "O2": "2 Fe at 1.93 and 2.00 Å and 1 Zr at 2.02 Å", "O3": "3 Fe (2 at 1.99 and 1 at 2.15 Å) and 1 Zr at 2.22 Å"}, "shortest_distances_of_other_pairs_Å": {"Fe–Fe": 2.97, "Fe–Zr": 3.22, "Zr–Zr": 3.8}, "lowest_mixture_of_other_formulas": [{"formula": "Fe2O3", "space_group": "R-3c", "share_of_atoms": 0.625, "formation_energy_eV_per_atom": -1.703, "structure_is_from": "the Materials Project"}, {"formula": "ZrO2", "space_group": "P2_1/c", "share_of_atoms": 0.375, "formation_energy_eV_per_atom": -3.841, "structure_is_from": "the Materials Project"}], "energy_above_that_mixture_meV_per_atom": 72}, "notes_on_the_results": {"notes": ["Through its 6 O, Fe shares edges with 3 Fe and 3 Zr, and corners with 3 Fe (Fe–O–Fe 130 to 146°) and 1 Zr. Through its 6 O, Zr shares edges with 6 Fe, and corners with 2 Fe and 2 Zr (Zr–O–Zr 135°).", "Another structure of this formula, one built by analogy in space group Cmc2_1, lies 4 meV per atom above the crystal, which counts as a tie, and has nearly the same volume.", "The relaxed crystal is itself among the listed phases, one built by analogy with a form of Fe₂TiO₅.", "In its magnetic order, a distortion strains the crystal by up to 0.2%, which is averaged out in the structure that is given.", "Occupations of the d shells' natural orbitals, out of 1 for each spin, with U = 2.5 eV on Fe: Fe, majority 1.00 × 2, 0.99 × 3 and minority 0.26, 0.24, 0.14, 0.09, 0.08."]}, "run_times": {"relaxation_and_ground_state": ["The learned potential PET-OMat, first guess at the structure, which DFT may not use (16 atoms): 12 s on 4 vCPUs (AMD EPYC).", "r²SCAN+U single point, 14 runs: from 8 s (16 atoms, 30 k-points, light settings) to 25 s (32 atoms, 20 k-points, spin-polarised, light settings) on 4 vCPUs (AMD EPYC), summing to 3.4 min.", "r²SCAN+U single point, 7 runs (spin-polarised): from 8 s (32 atoms, 24 k-points, light settings) to 33 s (32 atoms, 108 k-points) on 16 vCPUs (AMD EPYC), summing to 1.7 min.", "r²SCAN+U relaxation, 3 runs (spin-polarised): from 13 s (16 atoms, 48 k-points, 6 steps) to 37 s (32 atoms, 36 k-points, 7 steps) on 16 vCPUs (AMD EPYC), summing to 80 s.", "r²SCAN+U single point with band energies, 2 runs (32 atoms, 108 k-points, spin-polarised): 34 s (bands at 20 k-points) and 60 s (bands at 77 k-points) on 16 vCPUs (AMD EPYC).", "Together these used 87 vCPU-minutes."]}}